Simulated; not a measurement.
{"formula": "CuInSe2", "space_group": "I-42d", "property": "the elastic constants, and the bulk, shear and Young's moduli", "method": {"name": "small strains, starting from the crystal as relaxed in AM05", "program": "VASP 6.6.1", "run_in": "AM05", "as_run": ["VASP strained the relaxed crystal, in AM05."], "in_general": "The cell is strained slightly along each independent direction, its atoms are relaxed, and the elastic constants are read from the stresses, in the ground state's own method and magnetic order. The moduli are Hill's means for a dense polycrystal at 0 K. They say how a perfect crystal gives at first, and nothing of when it yields or breaks. Our DFT code, VASP or ABINIT gives the forces and stresses, and our own scripts fit the constants to them. Outside our DFT code they also relax the atoms, and they correct VASP's stress for its cutoff."}, "notes": ["VASP strained the relaxed crystal, in AM05."], "structure": {"cell": {"a": 5.782, "c": 11.624}, "sites": [["Cu", "4a", 0, 0, 0], ["In", "4b", 0, 0, 0.5], ["Se", "8d", 0.2171, 0.25, 0.125]], "relaxed_in": "AM05", "starting_structure": "a measured one from the Crystallography Open Database"}, "values": {"bulk_modulus_in_GPa": 60, "shear_modulus_in_GPa": 23, "Young's_modulus_in_GPa": 62}, "notes_on_the_results": {"notes": ["Elastic constants in GPa (atoms relaxed under strains of about 2%, x along a and y in the plane of a and b): C₁₁ = 78.2, C₁₂ = 50.1, C₁₃ = 50.4, C₃₃ = 79.0, C₄₄ = 33.1, C₆₆ = 32.9.", "A polycrystal, by Hill's mean: bulk modulus 59.7 GPa, shear modulus 23.4 GPa, Young's modulus 62.2 GPa, Poisson's ratio 0.33."]}, "run_times": {"this_calculation": ["The learned potential PET-OMat, finite-difference Hessian to precondition DFT's relaxation, 4 runs (8 atoms): 11 to 16 s each on 4 vCPUs (AMD EPYC), summing to 58 s.", "VASP, AM05 relaxation in a fixed cell for the elastic constants, 4 runs (8 atoms, 12×12×12 k-mesh): from 10 min (3 steps) to 55 min (4 steps) on 16 vCPUs (AMD EPYC), summing to 1.8 h.", "Together these used 30 vCPU-hours."]}}